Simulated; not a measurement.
{"formula": "GdV6Sn6", "space_group": "P6/mmm", "property": "plasma frequency and Fermi velocity", "method": {"name": "r²SCAN", "program": "The DFT code and BoltzTraP2 26.3.1", "known_error": "In our tests on 28 metals, its plasma frequencies missed the measured ones by 13% in the median and were mostly too high, most of all in the magnets Fe and FeSn, at 1.7 and 2.6 times the measured."}, "notes": ["BoltzTraP2 interpolated the bands from 154 irreducible k-points. The sums over the Fermi surface are at 300 K, without spin–orbit coupling, averaged over magnetic domains. The plasma frequency is Drude's, unscreened. All electrons are taken to have one mean free path λ, which isn't calculated. Correlations that make electrons heavier are left out.", "These are the figures of the magnetic order that is given, and can change much with that order.", "The remaining notes are on the crystal's structure and ground state.", "r²SCAN can give a metal moments that are too large, or that the real one lacks, and can choose the wrong order.", "r²SCAN's large moments on V made several metals' volumes over 5% too large in our tests."], "caution": "The crystal's structure or ground state is in some doubt; see the notes after the results.", "values": {"plasma_frequency_eV": 2.5, "rms_fermi_velocity_1e5_m_per_s": 3.17, "resistivity_times_mean_free_path_1e-16_ohm_m2": 26.9, "lowest_plasma_frequency_eV": 2.28, "highest_plasma_frequency_eV": 2.6, "resistivity_times_mean_free_path_along_best_axis_1e-16_ohm_m2": 23.7, "resistivity_times_mean_free_path_along_worst_axis_1e-16_ohm_m2": 36.9, "spin_polarisation_of_current_percent": 6}, "structure": {"cell": {"a": 5.578, "c": 9.249}, "sites": [["Gd", "1a", 0, 0, 0], ["V", "6i", 0.5, 0, 0.2479], ["Sn", "2c", "1/3", "2/3", 0], ["Sn", "2d", "1/3", "2/3", 0.5], ["Sn", "2e", 0, 0, 0.3356]], "relaxed_in": "r²SCAN", "starting_structure": "a calculated one from the Open Quantum Materials Database"}, "ground_state": {"method": "r²SCAN", "program": "dft", "energy_above_hull_meV_per_atom": 0, "magnetic_order": "ferrimagnetic"}, "notes_on_the_results": {"notes": ["The plasma frequency is 2.60 eV in the ab plane and 2.28 along c, with a root mean square of 2.50.", "The resistivity times λ is 23.7 × 10⁻¹⁶ Ω m² in the ab plane and 36.9 along c, with a harmonic mean of 26.9.", "The mean plasma frequency is 1.82 eV for the majority spin and 1.71 eV for the minority spin, which add in squares. In these sums the two spins have 0.26 and 0.20 states per eV and atom, with root-mean-square velocities of 3.06 and 3.30 × 10⁵ m/s. With one relaxation time, the current's spin polarisation is 6%, in favour of the majority spin.", "The remaining notes are on the crystal's structure and ground state.", "In its magnetic order, a distortion strains the crystal by up to 0.6%, which is averaged out in the structure that is given."]}, "run_times": {"this_property": ["r²SCAN single point with band energies, 3 runs (13 atoms, 360 k-points, spin-polarised): from 30 s (bands at 72 k-points) to 51 s (bands at 320 k-points) on 16 vCPUs (AMD EPYC), summing to 2.0 min.", "BoltzTraP2, band interpolation and Boltzmann transport, 2 runs (13 atoms): 4 s (15 bands, 72 irreducible k-points) and 5 s (16 bands, 154 irreducible k-points) on 4 vCPUs (Intel Xeon).", "Together these used 33 vCPU-minutes."]}}